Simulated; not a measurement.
{"material": "amorphous SiO₂/largely crystalline HfO₂ with an oxide layer of 50% Bi and 50% La", "family": "dipole layers between amorphous silica and largely crystalline hafnia", "design": {"dopant": "La", "codopant": "Bi", "share": 50}, "added_cations_1e14_per_cm2": {"Bi": 3.63, "La": 3.63}, "method": "Learned potentials made this structure. NEP89 quenched the two films, and PET-MAD relaxed them, and then, with every mass set to 25 u, melted the middle of the stack at 5000 K, held it at 3200 K for 4.5 ps, cooled it to 1400 K in 9 ps and then to 100 K, and relaxed it. r²SCAN at 500 eV (PAW, Γ point, dipole correction) then relaxed it for up to 12 steps, towards 0.12 eV/Å. Atoms tagged 0 stayed where the potentials put them, and those tagged 2 moved as one body. The undoped stacks' and crystalline oxides' values were calculated beforehand in the DFT code, with the same PAW files. A threshold shift is the vacuum step of a blank, which is the same stack with a layer of HfO₂, less this stack's.", "check_against_measurements": "This method missed its check: for six elements, differences between mean shifts were 0.32 V off, where 0.25 was allowed and predicting no change gives 0.44. That supports a large change's direction, and not its size. The other quantities are unchecked. No measured shift was compared for Bi.", "limits": "There is no silicon channel, gate metal or fixed charge, and the layer was put at the interface by hand. The potentials have no explicit long-range electrostatics. PET-MAD's energies favour large dipoles more than r²SCAN's do, so it probably exaggerates differences between layers. The slab's free faces can set its gap. The melt's height is fixed by an assumed volume for each oxide, which the added thickness mostly repeats.", "note": "This is one small glass. Its step scatters from glass to glass by 0.6 to 1.2 V, depending on the layer, so only the mean of many is a prediction. A state's shares are as the DFT code divides it among the atoms, and another division would give other shares.", "zero_of_the_shifts": "The blank only adds HfO₂ to HfO₂, which should shift nothing, yet its vacuum step lies 0.26 ± 0.05 V from that of the stack with no layer, for an unknown cause. So the zero of these shifts is unsure by about that much, and those from the blank were mostly more negative than the measured ones.", "threshold_shift_of_all_cells_V": {"mean": -0.727, "standard_error": 0.077, "cells": 128, "mean_from_the_stack_with_no_layer": -0.463}, "r2SCAN": {"vacuum_step_hafnia_less_silica_eV": -1.521, "slab_gap_eV": 3.438, "highest_filled_state_shares": {"O": 0.77, "Si": 0.02, "Hf": 0.02, "Bi": 0.16, "La": 0.02}, "lowest_empty_state_shares": {"O": 0.46, "Si": 0.0, "Hf": 0.16, "Bi": 0.36, "La": 0.02}, "threshold_shift_V": -0.05, "largest_force_left_eV_per_angstrom": 0.095, "dopants": {"Bi": {"effective_coordination_number": 4.06, "oxygen_bond_angstrom": 2.235, "share_of_its_oxygens_on_Si": 0.24, "share_of_its_oxygens_on_Hf": 0.71}, "La": {"effective_coordination_number": 5.39, "oxygen_bond_angstrom": 2.425, "share_of_its_oxygens_on_Si": 0.53, "share_of_its_oxygens_on_Hf": 0.41}}, "Si_O_Si_bridges": 44, "oxygens_on_one_Si": 8, "O_O_bonds": 0}, "structure_from_the_learned_potentials": {"cell_angstrom": [10.5, 10.5, 29.0], "elements": "O Si Si O O Si Si O O Si O O O O O O Si Si O O O O O Si O O O O O Si O O Si Si Si O O O O O Si O Si O O Si O Si O O O O O O Si Si Si O Si O Si O O O O O Si Si Si O O O O O O O Hf O O Hf Hf O Hf O Hf O O Hf O O O Hf O O Hf O Hf O O Hf O O O O Hf O O O Hf Hf O O O Hf O Hf O Hf O O O Hf O Hf O Hf O O O Hf O O Hf O O Hf O Hf O O O Hf O O Bi La O O O O Bi La Bi O La O O O O O La Bi O O", "tags": "01110110100100100000110011110000010110001101001101000110001101001101100012212112121121211212222111121122221221122221211121122112121112212211212211111111111111111111", "positions_angstrom": [[3.617, 1.126, 7.176], [9.329, 1.801, 11.6], [6.567, 1.51, 10.592], [7.309, 0.706, 9.405], [2.63, 7.328, 5.349], [6.956, 5.851, 11.62], [3.576, 1.194, 11.089], [6.095, 4.151, 5.586], [7.583, 7.143, 12.475], [1.507, 3.139, 5.972], [9.418, 0.23, 5.803], [2.005, 8.3, 9.833], [2.141, 4.634, 5.733], [0.182, 6.115, 5.795], [6.106, 2.937, 9.961], [10.441, 2.784, 5.64], [6.279, 2.517, 5.776], [1.749, 6.162, 6.125], [7.219, 9.412, 6.655], [8.988, 1.961, 7.726], [2.701, 10.393, 11.545], [7.681, 1.88, 11.723], [2.459, 2.173, 5.075], [8.832, 9.543, 6.756], [6.436, 4.813, 12.692], [4.346, 8.486, 10.833], [9.097, 7.912, 10.481], [1.565, 4.391, 12.502], [9.32, 8.074, 6.36], [2.61, 7.685, 8.445], [4.846, 8.746, 6.116], [6.202, 2.205, 7.375], [6.778, 5.261, 6.577], [8.464, 8.45, 11.884], [9.443, 6.507, 6.731], [9.758, 1.112, 10.199], [5.167, 0.854, 11.101], [1.699, 2.822, 7.567], [9.465, 6.393, 8.363], [7.808, 2.2, 5.325], [10.496, 4.709, 12.051], [5.79, 6.407, 10.627], [3.26, 8.761, 5.892], [0.117, 5.753, 10.799], [5.09, 1.649, 5.06], [9.194, 1.832, 6.101], [2.956, 1.602, 9.658], [2.784, 8.778, 11.196], [9.324, 9.931, 8.254], [8.123, 5.45, 10.542], [3.969, 6.852, 8.758], [2.619, 8.9, 7.37], [6.53, 4.688, 8.076], [6.37, 6.215, 15.65], [2.54, 3.279, 13.233], [3.077, 2.262, 8.203], [6.088, 8.315, 7.022], [6.265, 6.781, 6.532], [9.34, 6.381, 9.98], [9.912, 1.101, 12.926], [3.602, 1.123, 5.545], [3.619, 4.209, 13.999], [8.343, 5.433, 6.232], [1.749, 6.509, 7.733], [7.51, 9.708, 11.854], [9.937, 3.285, 11.538], [5.746, 3.326, 8.453], [8.846, 0.827, 8.899], [5.09, 7.526, 9.742], [5.972, 8.356, 8.655], [3.092, 10.142, 5.042], [4.138, 3.494, 8.303], [0.444, 8.453, 15.856], [0.465, 7.886, 21.934], [0.513, 9.637, 23.889], [6.902, 9.638, 20.265], [1.879, 9.635, 22.414], [9.608, 5.108, 13.339], [8.327, 9.334, 15.823], [7.128, 2.628, 22.433], [0.631, 7.75, 19.814], [5.717, 0.883, 21.944], [8.197, 2.44, 18.412], [9.277, 0.624, 18.607], [9.72, 4.379, 23.525], [4.698, 6.517, 18.67], [8.572, 9.633, 23.954], [0.694, 4.461, 19.722], [2.163, 8.186, 12.556], [8.239, 4.378, 22.146], [6.834, 6.192, 20.315], [7.128, 6.129, 22.432], [3.315, 9.633, 23.949], [8.574, 6.132, 23.954], [1.879, 2.634, 22.412], [6.612, 1.106, 17.931], [5.768, 7.984, 19.804], [1.941, 7.983, 18.224], [3.351, 6.834, 16.007], [7.131, 9.63, 22.428], [4.314, 9.417, 20.007], [6.756, 2.484, 20.203], [5.758, 2.628, 23.905], [5.712, 4.378, 21.946], [1.878, 6.135, 22.414], [2.994, 7.885, 22.13], [9.555, 6.165, 16.736], [8.242, 7.88, 22.141], [9.718, 7.881, 23.524], [1.243, 6.645, 16.708], [4.758, 9.131, 17.438], [5.714, 7.874, 21.946], [8.573, 2.628, 23.958], [9.72, 0.882, 23.523], [5.759, 6.127, 23.905], [5.087, 0.599, 16.569], [0.462, 4.384, 21.933], [5.683, 0.712, 19.794], [9.131, 3.024, 16.855], [6.939, 7.663, 18.102], [0.515, 2.634, 23.89], [8.412, 6.327, 18.354], [1.696, 2.675, 20.244], [4.461, 4.382, 23.526], [5.757, 9.631, 23.895], [2.959, 9.785, 18.494], [1.773, 6.122, 20.349], [2.996, 0.883, 22.128], [4.442, 2.443, 16.091], [4.461, 7.881, 23.526], [7.496, 2.334, 14.623], [1.375, 0.596, 18.194], [0.365, 1.142, 19.812], [2.992, 4.387, 22.13], [0.514, 6.132, 23.891], [9.804, 9.794, 16.997], [0.467, 0.888, 21.932], [4.462, 0.881, 23.525], [1.269, 4.995, 17.888], [9.734, 2.928, 19.674], [8.245, 0.881, 22.138], [5.166, 7.228, 16.874], [3.316, 2.634, 23.941], [3.316, 6.136, 23.946], [7.561, 0.164, 14.041], [9.734, 2.932, 14.791], [5.666, 10.4, 14.861], [1.738, 2.305, 14.257], [1.186, 5.973, 14.822], [7.36, 4.489, 18.323], [2.972, 6.357, 13.88], [5.91, 3.961, 14.763], [2.238, 2.035, 16.517], [1.448, 9.656, 20.252], [0.911, 9.978, 13.891], [0.076, 0.707, 15.716], [3.028, 0.107, 16.325], [3.304, 2.37, 12.142], [4.09, 1.064, 18.631], [9.773, 6.007, 19.781], [8.842, 7.017, 14.711], [5.61, 4.531, 19.622], [9.713, 8.261, 18.492], [9.597, 8.614, 13.074]]}, "structure_after_r2SCAN": {"cell_angstrom": [10.5, 10.5, 29.0], "elements": "O Si Si O O Si Si O O Si O O O O O O Si Si O O O O O Si O O O O O Si O O Si Si Si O O O O O Si O Si O O Si O Si O O O O O O Si Si Si O Si O Si O O O O O Si Si Si O O O O O O O Hf O O Hf Hf O Hf O Hf O O Hf O O O Hf O O Hf O Hf O O Hf O O O O Hf O O O Hf Hf O O O Hf O Hf O Hf O O O Hf O Hf O Hf O O O Hf O O Hf O O Hf O Hf O O O Hf O O Bi La O O O O Bi La Bi O La O O O O O La Bi O O", "tags": "01110110100100100000110011110000010110001101001101000110001101001101100012212112121121211212222111121122221221122221211121122112121112212211212211111111111111111111", "positions_angstrom": [[3.617, 1.126, 7.176], [9.39, 1.834, 11.535], [6.596, 1.507, 10.585], [7.32, 0.693, 9.398], [2.63, 7.328, 5.349], [7.014, 5.849, 11.551], [3.613, 1.178, 11.078], [6.095, 4.151, 5.586], [7.646, 7.121, 12.427], [1.507, 3.139, 5.972], [9.418, 0.23, 5.803], [2.019, 8.297, 9.842], [2.141, 4.634, 5.733], [0.182, 6.115, 5.795], [6.124, 2.933, 9.958], [10.441, 2.784, 5.64], [6.279, 2.517, 5.776], [1.749, 6.162, 6.125], [7.219, 9.412, 6.655], [8.988, 1.961, 7.726], [2.73, 10.381, 11.538], [7.737, 1.858, 11.705], [2.459, 2.173, 5.075], [8.832, 9.543, 6.756], [6.494, 4.772, 12.576], [4.378, 8.474, 10.829], [9.164, 7.922, 10.46], [1.584, 4.256, 12.487], [9.32, 8.074, 6.36], [2.61, 7.685, 8.445], [4.846, 8.746, 6.116], [6.202, 2.205, 7.375], [6.778, 5.261, 6.577], [8.531, 8.436, 11.866], [9.443, 6.507, 6.731], [9.797, 1.104, 10.155], [5.201, 0.836, 11.081], [1.699, 2.822, 7.567], [9.465, 6.393, 8.363], [7.808, 2.2, 5.325], [10.554, 4.676, 12.014], [5.825, 6.397, 10.591], [3.26, 8.761, 5.892], [0.189, 5.774, 10.808], [5.09, 1.649, 5.06], [9.194, 1.832, 6.101], [2.973, 1.602, 9.663], [2.823, 8.77, 11.189], [9.324, 9.931, 8.254], [8.183, 5.453, 10.493], [3.969, 6.852, 8.758], [2.619, 8.9, 7.37], [6.53, 4.688, 8.076], [6.598, 6.184, 15.531], [2.62, 3.245, 13.25], [3.077, 2.262, 8.203], [6.088, 8.315, 7.022], [6.265, 6.781, 6.532], [9.408, 6.386, 9.974], [10.058, 1.159, 12.828], [3.602, 1.123, 5.545], [3.693, 4.192, 14.002], [8.343, 5.433, 6.232], [1.749, 6.509, 7.733], [7.571, 9.693, 11.862], [9.919, 3.336, 11.388], [5.746, 3.326, 8.453], [8.85, 0.824, 8.887], [5.103, 7.514, 9.729], [5.972, 8.356, 8.655], [3.092, 10.142, 5.042], [4.138, 3.494, 8.303], [0.556, 8.476, 15.814], [0.758, 7.902, 21.791], [0.807, 9.653, 23.746], [7.172, 9.642, 20.123], [2.173, 9.651, 22.271], [9.688, 5.044, 13.326], [8.296, 9.114, 15.798], [7.422, 2.644, 22.289], [0.901, 7.756, 19.683], [6.01, 0.899, 21.801], [8.48, 2.438, 18.316], [9.528, 0.616, 18.521], [10.013, 4.395, 23.381], [4.945, 6.532, 18.542], [8.865, 9.649, 23.811], [0.99, 4.468, 19.58], [2.264, 8.159, 12.571], [8.533, 4.394, 22.003], [7.122, 6.206, 20.178], [7.421, 6.145, 22.289], [3.608, 9.649, 23.805], [8.867, 6.149, 23.811], [2.172, 2.65, 22.268], [6.9, 1.063, 17.795], [6.023, 8.002, 19.681], [2.152, 8.012, 18.061], [3.597, 6.87, 15.876], [7.425, 9.646, 22.285], [4.581, 9.438, 19.817], [7.037, 2.492, 20.062], [6.051, 2.645, 23.762], [6.006, 4.394, 21.803], [2.171, 6.151, 22.271], [3.288, 7.902, 21.987], [9.809, 6.174, 16.68], [8.536, 7.896, 21.998], [10.012, 7.897, 23.381], [1.451, 6.656, 16.57], [4.998, 9.157, 17.254], [6.007, 7.89, 21.802], [8.866, 2.644, 23.814], [10.014, 0.898, 23.38], [6.052, 6.143, 23.762], [5.38, 0.571, 16.416], [0.756, 4.4, 21.79], [5.951, 0.716, 19.646], [9.487, 3.111, 16.846], [7.172, 7.662, 17.987], [0.809, 2.65, 23.747], [8.67, 6.34, 18.294], [1.987, 2.697, 20.109], [4.755, 4.398, 23.383], [6.051, 9.647, 23.752], [3.184, 9.824, 18.317], [2.062, 6.137, 20.208], [3.29, 0.899, 21.985], [4.771, 2.484, 16.062], [4.755, 7.898, 23.383], [7.637, 2.306, 14.652], [1.664, 0.706, 18.062], [0.638, 1.156, 19.674], [3.286, 4.403, 21.987], [0.808, 6.149, 23.748], [9.781, 9.694, 16.902], [0.761, 0.904, 21.789], [4.756, 0.897, 23.382], [1.575, 4.998, 17.74], [10.012, 2.937, 19.569], [8.538, 0.897, 21.994], [5.43, 7.244, 16.748], [3.609, 2.65, 23.798], [3.609, 6.152, 23.802], [7.781, 0.125, 13.972], [9.905, 2.888, 14.751], [5.82, 10.426, 14.65], [1.891, 2.267, 14.339], [1.408, 6.069, 14.669], [7.607, 4.485, 18.206], [3.226, 6.394, 13.767], [6.088, 3.953, 14.638], [2.671, 2.204, 16.543], [1.727, 9.675, 20.093], [1.033, 9.997, 13.896], [-0.139, 0.582, 15.563], [3.28, 0.203, 16.205], [3.378, 2.332, 12.164], [4.359, 1.098, 18.484], [10.068, 5.984, 19.668], [8.958, 6.959, 14.651], [5.873, 4.547, 19.472], [9.88, 8.244, 18.478], [9.67, 8.608, 13.043]]}, "run_times": ["melt and quench of 2 cells with the learned potential PET-MAD, 64 runs (164 atoms): 2,328 to 7,603 s each on 4 vCPUs (AMD EPYC, Intel Xeon).", "r²SCAN relaxation, 128 runs (164 atoms): 131 to 1,027 s each on 16 vCPUs (AMD EPYC, Intel Xeon).", "HSE06 single point, 4 runs (164 atoms): 417 to 1,067 s each on 16 vCPUs (AMD EPYC, Intel Xeon)."]}